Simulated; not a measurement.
{"formula": "CdS", "space_group": "P6_3mc", "property": "a dopant's or impurity's charge states, levels and formation energy", "of": {"defect": "P on Cd's site"}, "series": ["Guests on Cd's site in CdS (P6_3mc)", "P on Cd's site in different crystals"], "results": {"r²SCAN+rVV10": {"method": {"name": "r²SCAN+rVV10 supercell at one k-point, searched from several starting structures in PBEsol, corrected for its size, and set against HSE06's band edges, with the energies of the states that are stable or nearly so from a larger supercell of 96 atoms", "program": "VASP 6.6.1 for the supercells and the alignment of the band edges, and our DFT code for the host's permittivities, gap in HSE06 and competing phases, with our own scripts for the search, the relaxations and the size correction", "known_error": "As it's run here, against 16 measured levels of s and p elements on a site (12 in Si or Ge), this method was 0.09 eV off on average, or 7% of the gap (34% at worst), where guessing mid-gap is 31% off. That passed our mark. It gave no value for 2 more. The tests of the method as it's run here weren't blind: the calculation, and our rules for which values count, were refined after results on those cases had been seen, though nothing was fitted to them. Formation energies were checked only for 8 interstitial 3d metals in Si, and were 0.43 eV (16%) from measured ones on average, and mostly too low.", "formation_energies": "They are VASP's, all raised by 0.03 eV, which is our DFT code's difference from it on single points at a charge of +1, each with its own elements. That is because VASP's PAW files here are lighter."}, "values": {"host_band_gap_in_HSE06_eV": 2.23, "stable_charges": [3, 1], "further_charges_may_be_stable": true, "transition_levels": [{"charges": "+3/+1", "above_valence_band_eV": 0.8, "below_conduction_band_eV": 1.43}], "formation_energy_with_fermi_level_at_valence_band_top_eV": {"+3": 0.22, "+2": 1.13, "+1": 1.81}, "formation_energy_with_fermi_level_in_mid_gap_eV": 2.93, "growth_for_these_energies": {"chemical_potentials_from_elements_at_0_K_eV": {"P": 0.0, "Cd": 0.0}}, "capture_of_a_carrier": {"charge_before": 3, "captures": "electron", "zero_phonon_line_eV": 1.32, "relaxation_energy_eV": 0.71, "mean_phonon_energy_meV": 25, "huang_rhys_factor": 28.5, "classical_barrier_to_nonradiative_capture_eV": 0.13, "emission_peak_if_radiative_eV": 0.61, "emission_width_at_300_K_eV": 0.47}}, "bader_charges": {"method": "Bader's partition of r²SCAN+rVV10's density in our DFT code, on VASP's structures and spins, in units of e. They are usually much smaller than formal charges.", "by_the_cell's_charge": {"+3": {"guest": 1.42, "atom_that_it_replaces": 0.94, "nearest_neighbours": [{"element": "S", "count": 4, "mean_charge": -0.74, "in_the_perfect_crystal": -0.94}]}, "+1": {"guest": 0.83, "atom_that_it_replaces": 0.94, "nearest_neighbours": [{"element": "S", "count": 3, "mean_charge": -0.77, "in_the_perfect_crystal": -0.94}]}}}, "second_code": {"method": "Our DFT code repeated the stable states in r²SCAN+rVV10 as single points on VASP's structures and spins, with its own PAW files and its own energies of the elements. It then searched each for a lower electronic state, with the spin free and the atoms held. The structures, the band edges, any change in a larger supercell and any hydrogen-like estimate are taken from the first calculation, so those aren't checked.", "levels_above_valence_band": {"(+3/+1)": {"VASP_eV": 0.8, "dft_eV": 0.79, "difference_as_percent_of_the_gap": -0.1}}, "formation_energy_from_the_elements_in_mid_gap": {"VASP_eV": 2.89, "dft_eV": 2.93, "difference_as_percent": 1.2}, "search_by_charge": {"+3": "It found no state more than 0.05 eV lower.", "+1": "It found no state more than 0.05 eV lower."}}, "g0w0": {"method": "Our DFT code ran G₀W₀ from r²SCAN, without spin–orbit coupling, on the host's own cell, with a k-mesh of 4×4×3, and on the defect's closed shells, with the supercell's 48 sites and one k-point. A closed shell's quasiparticle gives the level with the atoms held, and our own code corrects that for the cell's size, taking its charge as a point. VASP's energy of the relaxation that follows is added where an electron leaves, and subtracted where one arrives. A level that takes several electrons at once is the mean of its steps. These levels weren't converged in the cell's size or checked against measurements, and a d or f level can depend strongly on the functional from which G₀W₀ starts.", "host's_gap_eV": 2.5, "levels": {"(+3/+1)": {"r²SCAN+rVV10's_level_as_percent_of_HSE06's_gap": 36, "G₀W₀'s_level_above_its_valence_band_eV": 1.02, "as_percent_of_its_gap": 41, "steps": [{"from_charge": 3, "to_charge": 2, "G₀W₀'s_level_with_the_atoms_held_eV": 1.86, "r²SCAN+rVV10's_relaxation_energy_eV": 0.71, "change_in_a_larger_supercell_eV": 0.02}, {"from_charge": 1, "to_charge": 2, "G₀W₀'s_level_with_the_atoms_held_eV": 0.34, "r²SCAN+rVV10's_relaxation_energy_eV": 0.53, "change_in_a_larger_supercell_eV": -0.01}]}}}}, "HSE06": {"method": {"name": "HSE06 supercell at one k-point, with the atoms relaxed from where r²SCAN+rVV10 left them after a search in PBEsol, and corrected for its size, with r²SCAN+rVV10's changes of energy in a larger supercell of 96 atoms", "program": "Our DFT code, after the semilocal runs in VASP 6.6.1, with our own scripts for the search, the relaxations and the size correction", "known_error": "As it's run here, against 18 measured levels of s and p elements on a site (13 in Si or Ge), this method was 0.08 eV off on average, or 9% of the gap (36% at worst), and mostly too high, where guessing mid-gap is 32% off. That passed our mark. The tests of the method as it's run here weren't blind: the calculation, and our rules for which values count, were refined after results on those cases had been seen, though nothing was fitted to them."}, "values": {"host_band_gap_eV": 2.23, "stable_charges": null, "transition_levels": [{"charges": "+3/+1", "above_valence_band_eV": 0.89, "below_conduction_band_eV": 1.34}, {"charges": "+1/0", "above_valence_band_eV": null, "below_conduction_band_eV": null}]}}, "DD-RSH-CAM": {"method": {"name": "DD-RSH-CAM supercell at one k-point, with the atoms relaxed from where r²SCAN+rVV10 left them after a search in PBEsol, and corrected for its size, with r²SCAN+rVV10's changes of energy in a larger supercell of 96 atoms", "program": "Our DFT code, after the semilocal runs in VASP 6.6.1, with our own scripts for the search, the relaxations and the size correction", "known_error": "As it's run here, against 16 measured levels of s and p elements on a site (13 in Si or Ge), this method was 0.10 eV off on average, or 10% of the gap (42% at worst), and mostly too high, where guessing mid-gap is 31% off. That passed our mark. It gave no value for 2 more. The tests of the method as it's run here weren't blind: the calculation, and our rules for which values count, were refined after results on those cases had been seen, though nothing was fitted to them."}, "values": {"host_band_gap_eV": 2.81, "stable_charges": null, "transition_levels": [{"charges": "+3/+1", "above_valence_band_eV": 1.28, "below_conduction_band_eV": 1.53}, {"charges": "+1/0", "above_valence_band_eV": null, "below_conduction_band_eV": null}]}}}, "agreement": "This defect has no settled list of stable charges in HSE06 or DD-RSH-CAM, so the functionals aren't compared on those, or on whether it has donor or acceptor levels. The one level that can be compared is (+3/+1): r²SCAN+rVV10, HSE06 and DD-RSH-CAM put it 36%, 40% and 46% of the way up their gaps, and differ by 10% of the gap. Levels that aren't settled in HSE06 and DD-RSH-CAM are left out of this comparison, and may differ more. These results aren't independent: the hybrids start from r²SCAN+rVV10's structures and spins, or from each other's, and try no other charge, and r²SCAN+rVV10 takes HSE06's band edges.", "formation_energy_from_the_elements_in_mid_gap": {"about": "The guest comes from its element at 0 K, and any atom that it replaces returns to its own, so no compound limits their chemical potentials. The Fermi level is in the middle of HSE06's gap, and each method has its own lowest charge there. The elements have r²SCAN's structures and magnetic orders in each method, but for weak moments and moves worth under 0.05 eV, and any change that r²SCAN found in a larger supercell is added in each. Unless it's noted otherwise, the r²SCAN and rev-vdW-DF2 values are VASP's, shifted by our DFT code's difference from it on single points in r²SCAN. The HSE06 value comes from the same code and supercells as its levels, with no dispersion forces. The rev-vdW-DF2 value comes from single points in VASP on r²SCAN's structures and spins, at each charge within 0.5 eV of the lowest in r²SCAN. HSE06's and rev-vdW-DF2's formation energies haven't been checked against measurements.", "r²SCAN+rVV10": {"program": "VASP, shifted towards our DFT code", "charge": 1, "energy_eV": 2.93}, "HSE06": {"no_value": "It isn't settled in this method."}, "rev-vdW-DF2": {"program": "VASP, shifted towards our DFT code", "charge": 1, "energy_eV": 2.44}, "agreement": {"on_the_sign": "they agree", "spread_eV": 0.49, "spread_as_percent_of_the_mean_size": 18}}, "explaining_quantities": {"about": "These are for the first supercell, and the charges that came out stable, except those whose energy is only an estimate. Each functional relaxes from the last one's structure, and stops once it's predicted to gain under 8 meV more (16 in r²SCAN, after its first step), so distances may be a few hundredths of an Å off its own minimum, or still the last one's. One k-point can split bonds that should be equal, by as much as 6% for a soft centre in a narrow gap, and so a splitting of that size doesn't show a real distortion. A guest's move off its site may be false too. Orbitals are Kohn–Sham ones at the supercell's one k-point, which misses the band edges, and count from that functional's own valence-band top with no correction for the cell's charge, so they aren't transition levels. The nearest atoms needn't all be bonded.", "host_band_edges_on_r²SCAN+rVV10's_structure_with_the_mean_potentials_aligned": {"r²SCAN+rVV10": {"valence_band_top_eV": 0.0, "conduction_band_bottom_eV": 1.6}, "HSE06": {"valence_band_top_eV": -0.38, "conduction_band_bottom_eV": 1.85}}, "host_static_permittivity_in_r²SCAN_principal_values": [8.5, 8.5, 9.1], "r²SCAN+rVV10": {"moments_and_shares": "within VASP's atomic spheres", "nearest_atoms_of_the_replaced_atom_Å": {"S": [2.53, 2.53, 2.53, 2.54]}, "by_charge": {"+3": {"nearest_atoms_Å": {"S": [2.08, 2.09, 2.09, 2.1]}, "guest_off_its_site_Å": 0.01, "largest_move_of_a_host_atom_Å": 0.45, "the_cell's_moment_μB": 0, "highest_filled_orbital": {"eV": -0.35, "percent_on_the_guest": 0}, "lowest_empty_orbital": {"eV": 1.83, "percent_on_the_guest": 21}}, "+1": {"no_atom_moved_in_this_functional": true, "nearest_atoms_Å": {"S": [2.23, 2.24, 2.24, 2.91]}, "guest_off_its_site_Å": 0.04, "largest_move_of_a_host_atom_Å": 0.36, "the_cell's_moment_μB": 0, "highest_filled_orbital": {"eV": 0.52, "percent_on_the_guest": 17}, "lowest_empty_orbital": {"eV": 2.39, "percent_on_the_guest": 20}}}}, "HSE06": {"moments_and_shares": "Hirshfeld's and Voronoi's, in our DFT code", "nearest_atoms_of_the_replaced_atom_Å": {"S": [2.53, 2.53, 2.53, 2.54]}, "by_charge": {"+3": {"is_settled": false, "nearest_atoms_Å": {"S": [2.08, 2.08, 2.08, 2.1]}, "guest_off_its_site_Å": 0.01, "largest_move_of_a_host_atom_Å": 0.45, "the_cell's_moment_μB": 0, "highest_filled_orbital": {"eV": -0.36, "percent_on_the_guest": 0}, "lowest_empty_orbital": {"eV": 2.62, "percent_on_the_guest": 10}}, "+1": {"is_settled": false, "nearest_atoms_Å": {"S": [2.17, 2.17, 2.17, 3.11]}, "guest_off_its_site_Å": 0.08, "largest_move_of_a_host_atom_Å": 0.5, "the_cell's_moment_μB": 0, "highest_filled_orbital": {"eV": 0.57, "percent_on_the_guest": 15}, "lowest_empty_orbital": {"eV": 3.05, "percent_on_the_guest": 5}}}}, "DD-RSH-CAM": {"moments_and_shares": "Hirshfeld's and Voronoi's, in our DFT code", "nearest_atoms_of_the_replaced_atom_Å": {"S": [2.53, 2.53, 2.53, 2.54]}, "by_charge": {"+3": {"is_settled": false, "nearest_atoms_Å": {"S": [2.07, 2.07, 2.07, 2.09]}, "guest_off_its_site_Å": 0.01, "largest_move_of_a_host_atom_Å": 0.46, "the_cell's_moment_μB": 0, "highest_filled_orbital": {"eV": -0.37, "percent_on_the_guest": 0}, "lowest_empty_orbital": {"eV": 3.24, "percent_on_the_guest": 9}}, "+1": {"is_settled": false, "nearest_atoms_Å": {"S": [2.15, 2.15, 2.16, 3.12]}, "guest_off_its_site_Å": 0.09, "largest_move_of_a_host_atom_Å": 0.5, "the_cell's_moment_μB": 0, "highest_filled_orbital": {"eV": 0.66, "percent_on_the_guest": 15}, "lowest_empty_orbital": {"eV": 3.68, "percent_on_the_guest": 4}}}}}, "structure": {"host": {"relaxed_in": "r²SCAN+rVV10", "relaxed_by": "our DFT code", "cell": {"a": 4.144, "c": 6.736}, "sites": [["Cd", "2b", "1/3", "2/3", 0], ["S", "2b", "1/3", "2/3", 0.3768]], "starting_structure": "a measured one from the Crystallography Open Database"}, "defect_in_r²SCAN+rVV10": {"supercell_vectors_Å": [[8.287, 0.0, -6.736], [-4.144, 7.177, -6.736], [4.144, 7.177, 6.736]], "the_16_nearest_atoms_from_the_guest_by_charge_Å": {"+3": [["S", -1.71, -0.97, -0.68], ["S", 1.7, -1.0, -0.68], ["S", 0.01, 1.97, -0.68], ["S", 0.02, 0.01, 2.1], ["Cd", -2.13, -1.25, 3.32], ["Cd", -0.01, 2.49, 3.32], ["Cd", 2.18, -1.22, 3.32], ["Cd", -2.02, -1.15, -3.46], ["Cd", 2.03, -1.18, -3.45], ["Cd", 0.03, 2.35, -3.45], ["Cd", 2.18, 3.58, 0.1], ["Cd", 4.2, 0.08, 0.0], ["Cd", 2.01, -3.69, 0.1], ["Cd", -4.2, 0.1, 0.1], ["Cd", -2.18, 3.6, 0.0], ["Cd", -2.04, -3.71, 0.0]], "+1": [["S", -1.77, -1.04, -0.89], ["S", 1.79, -1.02, -0.86], ["S", 0.01, 2.06, -0.88], ["S", 0.04, 0.0, 2.91], ["Cd", -2.04, 3.48, 0.1], ["Cd", -1.98, -3.53, 0.1], ["Cd", 4.07, 0.04, 0.11], ["Cd", -4.07, 0.02, 0.03], ["Cd", 2.09, 3.52, 0.03], ["Cd", 2.04, -3.55, 0.04], ["Cd", -2.01, -1.19, -3.5], ["Cd", 2.08, -1.16, -3.48], ["Cd", 0.03, 2.37, -3.49], ["Cd", -2.04, -1.18, 3.53], ["Cd", 0.04, 2.39, 3.53], ["Cd", 2.11, -1.19, 3.54]]}}}, "notes": {"on all the methods": ["Charges from +3 to +1 were calculated, in a supercell of 48 atoms whose images lie 10.7 Å apart. There, at one mean-value k-point, away from Γ, VASP relaxed 28 defect structures with PBEsol, and then, with r²SCAN+rVV10, the best at each charge that the defect held. A relaxation stops, often at its first step in the second functional, once it is predicted to gain under 4 meV more in the first or 8 meV in the second (16 after its first step), and that gain is counted. One that runs out of steps may have up to 50 meV left. The size correction (after Kumagai and Oba) uses a static permittivity of 8.5 to 9.1 by axis. Of the structures in PBEsol, 12 began from random distortions, at charges of +3, +2 and +1. Where PBEsol left other forms near the best there, the lowest few were relaxed in r²SCAN+rVV10 too. Last, five in PBEsol began from the best structure of a nearby charge. That stage found no clearly lower state that is counted.", "Only the nearest neighbours are listed, so longer bonds may be left out.", "Every value leaves out spin–orbit coupling, which in r²SCAN+rVV10 hardly changes the host's gap.", "The host was relaxed with its symmetry kept. On a coarser k-mesh that both codes took, VASP's gap with the supercell's PAW files differs from our DFT code's in HSE06 by −0.007 eV (−0.3%), and in DD-RSH-CAM by +0.011 eV (+0.4%).", "DD-RSH-CAM's share of exact exchange comes from the electronic permittivity in r²SCAN, and wasn't made self-consistent. Fitted to the screening in the random-phase approximation on r²SCAN's bands, its inverse range is 1.25 Å⁻¹.", "The search can still miss a lower structure. In 91 settled defects of a random sample, twelve further random starting structures at each charge that they held lowered the least energy at some Fermi level by over 0.1 eV in 11, in r²SCAN's first supercell. The median of those falls was 0.4 eV (17% of the gap), and the largest 1.9 eV. Counting unstable charges too, 27 of 424 states fell by over 0.1 eV. This record's values include no such further random structures.", "To scale any error here, 0.1 eV is 4.5% of this crystal's gap in HSE06. The tests and other runs of ours that the methods' notes cite mostly used earlier builds of the programs."], "on r²SCAN+rVV10": ["Aligned by the mean electrostatic potential, HSE06's valence-band top lies 0.38 eV below r²SCAN+rVV10's, and its conduction-band bottom 0.26 eV above r²SCAN+rVV10's, whose gap is 1.60 eV with the supercell's settings. Unless it is said below, a deep level stays put while those edges move, so its depth changes by that edge's shift.", "With r²SCAN+rVV10, VASP also relaxed the states that are stable or nearly so in a larger supercell, of 96 atoms whose images lie 13.5 Å apart, and corrected them likewise. That changed their energies by +0.02 eV at +3, +0.04 eV at +2 and +0.03 eV at +1. The results include those changes, while the structures and the relaxation that follows a capture are the first cell's. Any other charge takes the change of the nearest one that was repeated. Counting from the valence-band top, the first cell alone gave (+3/+1) at 0.79 eV; (+1/0) shallow, about 0.03 eV from the conduction-band bottom by a hydrogen-like model. Not all of that is settled.", "The level (+3/+1) takes more than one electron at once (negative U), and there the charge +2 lies 0.11 eV higher.", "At a charge of +3, it has 4 S at 2.09 Å, where Cd had 4 S at 2.53 Å. At a charge of +1, it has 3 S at 2.24 Å, where Cd had 4 S at 2.53 Å (of which 1 S is now 2.91 Å away).", "At a charge of +3 the defect can capture an electron from the conduction-band bottom, which frees 1.32 eV. The atoms then move, by 5.1 amu^½ Å in mass-weighted distance, and give 0.71 eV to phonons, so the emission peaks at 0.61 eV. Of that relaxation, 0.12 eV is the correction for the cell's size, mostly for the ions' polarisation beyond it. The motion and its forces are only those within the cell. By the forces that set off that motion, the phonons' mean energy is 25 meV, and so the Huang–Rhys factor is 28. That makes the band 0.31 eV wide at half its height in the cold, and 0.47 eV at 300 K. The two states' parabolas cross 0.13 eV up, which is the classical barrier to capture without light. Any error in HSE06's gap passes into these energies. This capture is at the level (+3/+2), 0.91 eV above the valence-band top and 1.32 eV below the conduction-band bottom. That isn't among the levels above, since the state at a charge of +2 misses being stable by 0.11 eV where it comes nearest. In that state, with one unpaired electron and 62% of the atoms' spin on one S and one P, it has 4 S at 2.15 to 2.58 Å, where Cd had 4 S at 2.53 Å. Stiff modes rule the phonons' mean energy, so the Huang–Rhys factor is a lower bound. In our tests of an earlier version of this method in GaN, emission peaks were 0.15 to 0.9 eV too low, or 4 to 26% of its gap.", "No run was made at a negative charge, since the search stops where PBEsol shows no level of the defect's own for more electrons, so such a state isn't ruled out. No search was made for a distortion that traps its electron on the host's atoms, and one so light is taken to stay free.", "No charge more negative than +1 was calculated. The defect may rearrange again to take more carriers, so which of those are stable isn't known.", "These numbers aren't settled, and are only for information. With the Fermi level at the valence-band top, the formation energy came out at 4.01 eV at a charge of 0. Counted from the valence-band top, the runs put the level (+1/0) at 2.20 eV.", "The size correction reaches 1.8 eV in the first supercell, so the energy at a charge of +3 is less sure.", "The formation energies count from the elements at 0 K, and not from a real growth, since a compound that limits that is held out so that predictions can be checked on it. So they don't tell how readily the defect forms, and may be below zero."], "on HSE06": ["Our DFT code then relaxed the perfect cell and three of the defect's structures in HSE06, on the same lattice but without dispersion forces. The perfect cell's atoms hardly moved. The valence-band top and the gap of 2.23 eV are HSE06's by our DFT code for the crystal's own cell, whose atoms were relaxed likewise, but on a k-mesh and with its symmetry kept. That hardly changed the gap.", "The study in r²SCAN has these doubts. No charge more negative than +1 was calculated. The defect may rearrange again to take more carriers, so which of those are stable isn't known. The hybrid started only from its structures, so a level beside a charge of 0 isn't settled here either.", "At each structure's end our DFT code searched for a lower electronic state, with the net spin free. The atoms were held in that search, so it can miss a state that is lower only once they have moved. For the states that count it found none more than 0.03 eV lower.", "With r²SCAN+rVV10, VASP also relaxed the states that are stable or nearly so in a larger supercell, of 96 atoms whose images lie 13.5 Å apart, and corrected them likewise. That changed their energies by +0.02 eV at +3, +0.04 eV at +2 and +0.03 eV at +1. HSE06 wasn't run in that cell, and its energies at those charges are given the same changes. Any other charge takes the change of the nearest one that was repeated.", "As the Fermi level rises through the gap, the defect's charge seems to go from +3 to +1, then 0. (+3/+1) lies 0.89 eV above the valence-band top and 1.34 eV below the conduction-band bottom. It takes more than one electron at once (negative U), and there the charge +2 lies 0.23 eV higher. (+1/0) is shallow: no supercell had that charge, and a hydrogen-like model with a calculated band mass of 0.17 free-electron masses binds it by roughly 0.03 eV. No negative state was found to be stable in the gap.", "Counting from the valence-band top, the study from r²SCAN+rVV10's energies, in the same gap, has (+3/+1) at 0.80 eV; (+1/0) shallow, about 0.03 eV from the conduction-band bottom by a hydrogen-like model. Not all of that study's levels are settled.", "At a charge of +3, it has 4 S at 2.08 Å, where Cd had 4 S at 2.53 Å. At a charge of +1, it has 3 S at 2.17 Å, where Cd had 4 S at 2.53 Å (of which 1 S is now 3.11 Å away).", "The defect's own relaxation in HSE06 gained 0.01 eV at +3, 0.02 eV at +2 and 0.05 eV at +1.", "The following capture's numbers are only for information, and aren't settled, since one of its two states isn't counted as stable. At a charge of +2 the defect can capture a hole from the valence-band top, which frees 1.12 eV. The atoms then move, by 5.3 amu^½ Å in mass-weighted distance, and give 1.34 eV to phonons, which is more than that, so it gives off no light. Of that relaxation, 0.20 eV is the correction for the cell's size, mostly for the ions' polarisation beyond it. The motion and its forces are only those within the cell. By the forces that set off that motion, the phonons' mean energy is 26 meV, and so the Huang–Rhys factor is 52. The two states' parabolas cross 0.01 eV up, which is the classical barrier to capture without light. Any error in HSE06's gap passes into these energies. This capture is at the level (+3/+2), 1.12 eV above the valence-band top and 1.11 eV below the conduction-band bottom. That isn't among the levels above, since the state at a charge of +2 misses being stable by 0.23 eV where it comes nearest. In that state, with one unpaired electron and 57% of the atoms' spin on one S and one P, it has 4 S at 2.14 to 2.58 Å, where Cd had 4 S at 2.53 Å.", "No run was made at a charge of 0, so a deeper state there isn't ruled out. No run was made at a negative charge, since the search stops where PBEsol shows no level of the defect's own for more electrons, so such a state isn't ruled out. No search was made for a distortion that traps its electron on the host's atoms, and one so light is taken to stay free."], "on DD-RSH-CAM": ["Our DFT code then relaxed the perfect cell and three of the defect's structures in DD-RSH-CAM, on the same lattice but without dispersion forces. The perfect cell's atoms hardly moved. The valence-band top and the gap of 2.81 eV are DD-RSH-CAM's by our DFT code for the crystal's own cell, whose atoms were relaxed likewise, but on a k-mesh and with its symmetry kept. That hardly changed the gap. DD-RSH-CAM's share of exact exchange falls from 100% at short range to 18% at long range, which is the inverse of the crystal's electronic permittivity, and is half way between at 0.4 Å.", "The study in r²SCAN has these doubts. No charge more negative than +1 was calculated. The defect may rearrange again to take more carriers, so which of those are stable isn't known. The hybrid started only from its structures, so a level beside a charge of 0 isn't settled here either.", "At each structure's end our DFT code searched for a lower electronic state, with the net spin free. The atoms were held in that search, so it can miss a state that is lower only once they have moved. For the states that count it found none more than 0.03 eV lower.", "With r²SCAN+rVV10, VASP also relaxed the states that are stable or nearly so in a larger supercell, of 96 atoms whose images lie 13.5 Å apart, and corrected them likewise. That changed their energies by +0.02 eV at +3, +0.04 eV at +2 and +0.03 eV at +1. DD-RSH-CAM wasn't run in that cell, and its energies at those charges are given the same changes. Any other charge takes the change of the nearest one that was repeated.", "As the Fermi level rises through the gap, the defect's charge seems to go from +3 to +1, then 0. (+3/+1) lies 1.28 eV above the valence-band top and 1.53 eV below the conduction-band bottom. It takes more than one electron at once (negative U), and there the charge +2 lies 0.25 eV higher. (+1/0) is shallow: no supercell had that charge, and a hydrogen-like model with a calculated band mass of 0.17 free-electron masses binds it by roughly 0.03 eV. No negative state was found to be stable in the gap.", "Counting from the valence-band top, the study from r²SCAN+rVV10's energies, in HSE06's gap of 2.2 eV, has (+3/+1) at 0.80 eV; (+1/0) shallow, about 0.03 eV from the conduction-band bottom by a hydrogen-like model. That puts (+3/+1) 1.43 eV below HSE06's conduction-band bottom. Not all of that study's levels are settled.", "At a charge of +3, it has 4 S at 2.07 Å, where Cd had 4 S at 2.53 Å. At a charge of +1, it has 3 S at 2.15 Å, where Cd had 4 S at 2.53 Å (of which 1 S is now 3.12 Å away).", "The defect's own relaxation in DD-RSH-CAM gained 0.02 eV at +3, 0.03 eV at +2 and 0.08 eV at +1.", "The following capture's numbers are only for information, and aren't settled, since one of its two states isn't counted as stable. At a charge of +2 the defect can capture a hole from the valence-band top, which frees 1.53 eV. The atoms then move, by 5.3 amu^½ Å in mass-weighted distance, and give 1.42 eV to phonons, so the emission peaks at 0.11 eV. Of that relaxation, 0.20 eV is the correction for the cell's size, mostly for the ions' polarisation beyond it. The motion and its forces are only those within the cell. By the forces that set off that motion, the phonons' mean energy is 27 meV, and so the Huang–Rhys factor is 53. That makes the band 0.46 eV wide at half its height in the cold, and 0.66 eV at 300 K. The two states' parabolas cross 0.00 eV up, which is the classical barrier to capture without light. Any error in DD-RSH-CAM's gap passes into these energies. This capture is at the level (+3/+2), 1.53 eV above the valence-band top and 1.28 eV below the conduction-band bottom. That isn't among the levels above, since the state at a charge of +2 misses being stable by 0.25 eV where it comes nearest. In that state, with one unpaired electron and 58% of the atoms' spin on one S and one P, it has 4 S at 2.13 to 2.57 Å, where Cd had 4 S at 2.53 Å.", "No run was made at a charge of 0, so a deeper state there isn't ruled out. No run was made at a negative charge, since the search stops where PBEsol shows no level of the defect's own for more electrons, so such a state isn't ruled out. No search was made for a distortion that traps its electron on the host's atoms, and one so light is taken to stay free."]}, "run_times": ["HSE06 single point, with a search for lower states, in our DFT code, 2 runs (48 atoms): 106 to 164 s each on 8 vCPUs (AMD EPYC, Intel Xeon).", "HSE06 relaxation, with a search for lower states, in our DFT code, 4 runs (48 atoms): 53 to 297 s each on 8 vCPUs (AMD EPYC, Intel Xeon).", "HSE06 band edges of the host in our DFT code (4 atoms): 5 s on 16 vCPUs (AMD EPYC).", "HSE06 relaxation of the host's own cell in our DFT code (4 atoms): 7 s on 8 vCPUs (AMD EPYC).", "DD-RSH-CAM single point, with a search for lower states, in our DFT code, 2 runs (48 atoms): 77 to 169 s each on 8 vCPUs (AMD EPYC).", "DD-RSH-CAM relaxation, with a search for lower states, in our DFT code, 4 runs (48 atoms): 79 to 434 s each on 8 vCPUs (AMD EPYC, Intel Xeon).", "DD-RSH-CAM band edges of the host in our DFT code (4 atoms): 6 s on 16 vCPUs (AMD EPYC).", "DD-RSH-CAM relaxation of the host's own cell in our DFT code (4 atoms): 24 s on 8 vCPUs (Intel Xeon).", "HSE06 single point of a reference in our DFT code, 2 runs (2 to 4 atoms): 9 to 17 s each on 8 vCPUs (AMD EPYC).", "r²SCAN+rVV10 single point, with a search for lower states, in our DFT code, 3 runs (48 atoms): 30 to 59 s each on 8 vCPUs (AMD EPYC, Intel Xeon).", "r²SCAN+rVV10 single point of a reference in our DFT code, 2 runs (2 to 4 atoms): 4 to 6 s each on 8 vCPUs (AMD EPYC, Intel Xeon).", "G₀W₀ of the host in our DFT code (4 atoms): 8 s on 16 vCPUs (AMD EPYC).", "G₀W₀ of a doped supercell in our DFT code, 2 runs (48 atoms): 111 to 131 s each on 16 vCPUs (AMD EPYC)."]}